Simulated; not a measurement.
{"formula": "C4H32N2O20P4Zn", "space_group": "P-1", "property": "Bader charges", "method": {"name": "r²SCAN+rVV10, with Bader's analysis of the density", "program": "our DFT code", "known_error": "In our tests on over 100 crystals, our DFT code's and VASP's mean charges of an element differed by 0.01 e in the median, and by about 0.3 e at most, in perchlorates, where our DFT code's match a calculation with all the electrons."}, "notes": ["Sites are numbered by element in the order of the structure's list, and are given only where an element's atoms differ by 0.05 e or more.", "A Bader charge is not an oxidation state: in a salt it's usually smaller, and in an alloy it also counts how the atoms share the space.", "Our own script averages the atoms' charges, and gives any maximum of the density on a bond between two like atoms of a non-metal or metalloid to those atoms.", "The remaining notes are on the crystal's structure and ground state.", "In a crystal of molecules, the gap in r²SCAN+rVV10 was typically 35 to 45% narrower than by G₀W₀ in our tests."], "structure": {"cell": {"a": 5.6, "b": 9.28, "c": 10.592, "alpha": 96.63, "beta": 90.81, "gamma": 101.69}, "sites": [["N", "2i", 0.3929, 0.2887, 0.7226], ["H", "2i", 0.1299, 0.5923, 0.7687], ["H", "2i", 0.1876, 0.4528, 0.4528], ["H", "2i", 0.1686, 0.0162, 0.3484], ["H", "2i", 0.2003, 0.9145, 0.7906], ["H", "2i", 0.2088, 0.4777, 0.0352], ["H", "2i", 0.2327, 0.1904, 0.3842], ["H", "2i", 0.2183, 0.9449, 0.5703], ["H", "2i", 0.3023, 0.131, 0.1767], ["H", "2i", 0.3164, 0.2327, 0.0655], ["H", "2i", 0.3434, 0.8718, 0.9031], ["H", "2i", 0.3386, 0.1736, 0.6999], ["H", "2i", 0.372, 0.5691, 0.6677], ["H", "2i", 0.407, 0.5656, 0.8342], ["H", "2i", 0.4586, 0.9461, 0.6479], ["H", "2i", 0.5088, 0.3284, 0.6529], ["H", "2i", 0.5063, 0.3111, 0.8039], ["Zn", "1a", 0, 0, 0], ["C", "2i", 0.1819, 0.366, 0.736], ["C", "2i", 0.2788, 0.5336, 0.7523], ["P", "2i", 0.0086, 0.6924, 0.4117], ["P", "2i", 0.0218, 0.3072, 0.8786], ["O", "2i", 0.0139, 0.8582, 0.1328], ["O", "2i", 0.0874, 0.8575, 0.4269], ["O", "2i", 0.1805, 0.3501, 0.4817], ["O", "2i", 0.1785, 0.8756, 0.8735], ["O", "2i", 0.2003, 0.6247, 0.106], ["O", "2i", 0.2041, 0.6017, 0.4118], ["O", "2i", 0.2199, 0.3755, 0.9896], ["O", "2i", 0.2717, 0.1086, 0.3273], ["O", "2i", 0.3063, 0.9837, 0.6524], ["O", "2i", 0.3356, 0.1351, 0.0849]], "relaxed_in": "r²SCAN+rVV10", "starting_structure": "a measured one from the Crystallography Open Database"}, "values": {"mean_charges_e": {"N": -1.17, "H": 0.51, "Zn": 1.44, "C": -0.45, "P": 3.65, "O": -1.41}, "charges_of_unlike_sites_e": {"H1": 0.07, "H2": 0.68, "H3": 0.65, "H4": 0.64, "H5": 0.68, "H6": 0.64, "H7": 0.64, "H8": 0.65, "H9": 0.63, "H10": 0.63, "H11": 0.53, "H12": 0.04, "H13": 0.04, "H14": 0.63, "H15": 0.51, "H16": 0.5, "C1": -0.85, "C2": -0.04, "O1": -1.52, "O2": -1.54, "O3": -1.48, "O4": -1.26, "O5": -1.53, "O6": -1.53, "O7": -1.48, "O8": -1.26, "O9": -1.27, "O10": -1.26}, "mean_basin_volumes_Å3": {"N": 12.5, "H": 2.7, "Zn": 8.7, "C": 9.5, "P": 3.4, "O": 17.5}}, "ground_state": {"method": "r²SCAN+rVV10", "program": "our DFT code", "energy_above_hull_meV_per_atom": 66, "magnetic_order": "none"}, "notes_on_the_results": {"notes": ["The basins leave out 2% of the cell, where the density is under 0.001 electrons per bohr³."]}, "run_times": {"this_property": ["Our DFT code, r²SCAN+rVV10 single point with Bader charges (63 atoms, 84 k-points): 62 s on 16 vCPUs (Intel Xeon)."]}}